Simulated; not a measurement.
{"formula": "CsCa(CO3)2", "space_group": "C2/c", "property": "relaxed structure and formation energy", "method": {"name": "r²SCAN", "program": "dft", "known_error": "On oxides and halides in our tests, it missed measured formation enthalpies by 0.07 eV per atom and volumes by 1% on average. Its competing phases and elements may have used any of our builds. Put on one zero, their energies agreed within 0.13 meV per atom in nine of ten, but about one magnetic run in fifty ended in another state."}, "notes": ["A learned potential took the relaxation's first steps, and DFT finished it. No distortion of lower symmetry was looked for, except any that an order of spins or orbitals brings, so the crystal may be unstable against one.", "The hull is built from a list of measured and predicted phases of these elements, in the same method. Most of those were relaxed by a learned potential and then loosely by DFT, which in a few left the potential's cell as it was.", "The states at the Fermi level are averaged over about 0.1 eV.", "A label such as O1 counts that element's sites, in the structure's order.", "The formation energy is relative to bcc Cs, fcc Ca, graphite and O₂ molecules.", "Our list of phases has no other structure of this formula, so none was compared.", "r²SCAN can give a metal moments that are too large, or that the real one lacks, and can choose the wrong order."], "caution": "Some of these results are doubtful; see the notes after them.", "values": {"formation_energy_eV_per_atom": -1.943, "energy_above_hull_meV_per_atom": 65, "cohesive_energy_eV_per_atom": 5.45, "band_gap_eV": 0.0, "states_at_fermi_level_per_eV_per_atom": 0.52, "unenhanced_sommerfeld_coefficient_mJ_per_K2_per_mol_of_atoms": 1.23, "density_g_per_cm3": 3.07, "volume_Å3_per_atom": 15.83, "magnetic_order": "ferromagnetic", "kind_of_order_is_decided_in_this_method": false, "net_moment_μB_per_formula_unit": 1.0, "dimensions_of_bonding": 3, "is_polar": false, "nearest_neighbours_Å": {"C–O": 1.27, "Ca–O": 2.33, "Cs–O": 3.08}, "neighbours": {"Cs": "12 O at 3.08 to 3.62 Å and 4 C (2 at 3.37 and 2 at 3.47 Å) [2 more C at 3.70 Å]", "Ca": "6 O (2 at 2.33, 2 at 2.36 and 2 at 2.38 Å) [CaO₆ octahedron, angles 81 to 106°]", "C": "3 O (2 at 1.27 and 1 at 1.28 Å) and 1 Cs at 3.37 Å", "O1": "1 C at 1.28 Å, 1 Ca at 2.33 Å and 1 Cs at 3.08 Å", "O2": "1 C at 1.27 Å, 1 Ca at 2.36 Å and 3 Cs (1 at 3.37, 1 at 3.38 and 1 at 3.62 Å)", "O3": "1 C at 1.27 Å, 1 Ca at 2.38 Å and 2 Cs at 3.09 and 3.26 Å"}, "lowest_mixture_of_other_formulas": [{"formula": "CaCO3", "space_group": "R-3c", "share_of_atoms": 0.5, "formation_energy_eV_per_atom": -2.433, "structure_is_from": "the Materials Project"}, {"formula": "Cs2C2O5", "space_group": "P2_1", "share_of_atoms": 0.45, "formation_energy_eV_per_atom": -1.755, "structure_is_from": "our own calculations"}, {"formula": "O2", "space_group": "C2/m", "share_of_atoms": 0.05, "formation_energy_eV_per_atom": -0.028, "structure_is_from": "the Materials Project"}], "energy_above_that_mixture_meV_per_atom": 65}, "structure": {"cell": {"a": 9.235, "b": 9.951, "c": 7.57, "beta": 114.47}, "sites": [["Cs", "4e", 0, 0.1062, 0.25], ["Ca", "4e", 0, 0.6353, 0.25], ["C", "8f", 0.2161, 0.3874, 0.2328], ["O", "8f", 0.086, 0.3619, 0.0855], ["O", "8f", 0.1657, 0.1918, 0.7238], ["O", "8f", 0.225, 0.5089, 0.8354]], "relaxed_in": "r²SCAN", "before_relaxation": {"source": "a calculated one from the Alexandria database", "space_group": "C2/c", "cell": {"a": 9.419, "b": 10.282, "c": 7.814, "beta": 113.19}, "sites": [["Cs", "4e", 0, 0.1117, 0.25], ["Ca", "4e", 0, 0.6615, 0.25], ["C", "8f", 0.2135, 0.3932, 0.2112], ["O", "8f", 0.1047, 0.338, 0.0734], ["O", "8f", 0.1555, 0.1651, 0.7077], ["O", "8f", 0.192, 0.4942, 0.769]]}}, "notes_on_the_results": {"notes": ["The crystal's relaxation moved far from the starting structure.", "Through its 6 O, Ca shares corners with 6 C. Through its 3 O, C shares corners with 3 Ca. That count leaves out Cs.", "The magnetic order is undecided, since a rougher run with opposed spins, which are slight within the atomic spheres, ended near or below parallel spins and wasn't followed up.", "The crystal's carriers and moments are those of holes in its anions' p bands. A functional without exact exchange spreads such holes too far, and so can a hybrid on the same symmetric structure. A real crystal would probably trap them, on single anions or in bonds between two, and not be a magnetic metal."]}, "run_times": {"relaxation_and_ground_state": ["The learned potential PET-MAD, first guess at the structure, which DFT may not use (20 atoms): 13 s on 4 vCPUs (AMD EPYC).", "r²SCAN single point, 2 runs (20 atoms): 18 s (60 k-points, light settings) and 37 s (36 k-points, spin-polarised) on 4 vCPUs (Intel Xeon).", "r²SCAN single point, 10 runs (20 atoms): from 6 s (60 k-points, spin-polarised, light settings) to 27 s (270 k-points, spin-polarised) on 16 vCPUs, summing to 2.5 min.", "r²SCAN relaxation, 2 runs (20 atoms, 128 k-points): 40 s (6 steps) and 1.7 min (spin-polarised, 10 steps) on 16 vCPUs (Intel Xeon).", "r²SCAN single point with band energies, 2 runs (20 atoms, 270 k-points, spin-polarised): 29 s (bands at 15 k-points) and 2.4 min (bands at 216 k-points) on 16 vCPUs (Intel Xeon).", "Together these used 2.1 vCPU-hours."]}}